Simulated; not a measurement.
{"formula": "Ca3In2P4", "space_group": "Pnnm", "property": "refractive index and optical absorption", "method": {"name": "r²SCAN by independent particles, moved to HSE06's gap, without excitons, local fields, phonons or spin–orbit coupling", "program": "dft", "known_error": "In our tests on 54 crystals with direct gaps over 1.2 eV, it missed the refractive index measured below the gap by 3% on average, while Abbe numbers were about a quarter too high, and absorption near the edge was often only half the measured."}, "notes": ["The onsets share the error of HSE06's gap. In our tests on 150 semiconductors to which it gave 1 to 4 eV, HSE06 missed the measured gap by 0.3 eV on average, and was up to about 1 eV too narrow in ionic ones.", "The remaining notes are on the crystal's structure and ground state.", "The gap in r²SCAN is typically 20 to 30% too narrow, by our tests."], "caution": "Some of these results are doubtful; see the notes after them.", "values": {"refractive_index_at_long_wavelengths": 2.96, "electronic_permittivity": 8.77, "refractive_index_at_589_nm": 3.34, "refractive_index_at_589_nm_by_polarisation": {"along a": 3.22, "along b": 3.45, "along c": 3.34}, "birefringence_at_long_wavelengths": 0.118, "birefringence_at_589_nm": 0.222, "abbe_number": null, "onset_of_direct_absorption_at_1_per_μm_eV": 1.65, "onset_above_band_gap_eV": 0.17, "onset_of_direct_absorption_at_10_per_μm_eV": 2.77, "direct_absorption_at_589_nm_per_μm": 2.6, "efficiency_of_an_ideal_solar_cell_0.5_μm_thick_by_direct_absorption_percent": 26.3}, "structure": {"cell": {"a": 6.523, "b": 15.802, "c": 4.188}, "sites": [["Ca", "2a", 0, 0, 0], ["Ca", "4g", 0.2711, 0.1953, 0], ["In", "4g", 0.1374, 0.4116, 0], ["P", "4g", 0.2363, 0.8283, 0], ["P", "4g", 0.2528, 0.569, 0]], "relaxed_in": "r²SCAN", "starting_structure": "a calculated one from the Alexandria database"}, "ground_state": {"method": "r²SCAN", "program": "dft", "energy_above_hull_meV_per_atom": 0, "magnetic_order": "none"}, "notes_on_the_results": {"notes": ["Every transition is moved up by 0.33 eV, which makes the least direct gap 1.48 eV, as in HSE06. That is also its band gap.", "The transition across r²SCAN's least direct gap, at Γ, is weak: its Kane energy 2|p|²/m is 0.10 eV, as a mean over polarisations (0.00 along a, 0.31 along b and 0.00 along c). The first transition at that point whose mean Kane energy is 1 eV or more lies 0.04 eV higher.", "Some polarisation reaches 1 per μm at 1.55 eV, and at 1.72 eV all of them do, a spread of 0.17 eV. By axis, it is first reached at 1.55 eV along a, 1.72 eV along b and 1.72 eV along c.", "Up to 8 eV, the mean ε₂, smoothed, has a peak of 17 at 4.0 eV.", "Light of 589 nm lies above the direct gap, so the index there is the real part of a complex one, which we haven't tested and which can change fast with the wavelength. The mean index rises by 0.3651 from 656 to 486 nm, for an Abbe number of 6.4, which doesn't count, since the crystal absorbs at or near those wavelengths.", "Sunlight (AM1.5G) offers 29.6 mA/cm² above the band gap of 1.48 eV, of which a film 500 nm thick on a mirror, with no reflection at its front, absorbs 24.3. With only the radiative loss of a perfect absorber with that gap, a film's efficiency would be 26.3%.", "The remaining notes are on the crystal's structure and ground state.", "Learned potentials relaxed some other structures of this formula and put them higher, and DFT didn't calculate them, so one may still be lower."]}, "run_times": {"this_property": ["HSE06 single point with band energies (18 atoms, 32 k-points, bands at 3 k-points): 25 s on 32 vCPUs (AMD EPYC).", "r²SCAN single point with independent-particle optics, 2 runs (18 atoms, 48 k-points): 25 s (1 k-point for the optics, 57 empty bands) and 11 min (110 empty bands) on 4 vCPUs (AMD EPYC).", "Together these used 59 vCPU-minutes."]}}